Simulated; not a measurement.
{"defect": "a dangling bond on N, backed by three Ga", "passivant": "Cl", "place": "1.0 Å into the Al₀.₂₅Ga₀.₇₅N from interface 2, the N face, (000-1), of Al₀.₂₅Ga₀.₇₅N under Si₃N₄", "stack": "Si₃N₄ on the polar faces of Al₀.₂₅Ga₀.₇₅N", "series": ["one dangling bond's passivants (at H174, a dangling bond on N, backed by three Ga) in a stack of Si₃N₄ on the polar faces of Al₀.₂₅Ga₀.₇₅N, by the passivant", "Cl on the dangling bonds in a stack of Si₃N₄ on the polar faces of Al₀.₂₅Ga₀.₇₅N", "Cl, at the dangling bond that H174 leaves in a stack of Si₃N₄ on the polar faces of Al₀.₂₅Ga₀.₇₅N, and in stacks of the same bonding, by the channel's share of Al"], "model": "The clean cell has 292 atoms and is 11.5 × 11.5 Å in the plane. It repeats 12 Å of Al₀.₂₅Ga₀.₇₅N and 11 Å of amorphous Si₃N₄, with no vacuum. In the plane the Al₀.₂₅Ga₀.₇₅N has r²SCAN's lattice constant of GaN (a = 3.184 Å). About a quarter of each plane's cations are Al, at random, but its band edges are an ordered alloy's. The film is one small network of about 3.0 g/cm³, which stands in for the glass. 10% of its atoms are H, which its band edges and permittivity leave out. Interface 1 has ten Ga–N and three Al–N bonds to the film. Interface 2 has seven N–Si bonds to the film, with three threefold N atoms left unbonded to it. Both faces' bonding was chosen by counting electrons, to fill every bond and to offset the crystal's polarisation. In r²SCAN the highest filled level, which lies mostly on N in the film, is 0.5 eV over the channel's valence edge. The cell has one twofold N atom, five fourfold N atoms and one fivefold Si atom. The cell has the bonds of a model of Si₃N₄ on the polar faces of GaN. That is one of 48 networks that were annealed by switching bonds under a model of springs, with 21 H atoms on chosen sorts of site. The learned potential PET-MAD relaxed the lowest, and r²SCAN chose among eight for a low energy, a clean gap, a small field in the channel and a usual density. The cell was aged until 47 anneals and pushes with PET-MAD proposed nothing that r²SCAN put 0.01 eV lower. r²SCAN then relaxed its atoms and its period. A real interface has many local structures, and this is only one.", "method": "Plane-wave PAW DFT in our DFT code, with waves that fade out about a cutoff of 510 eV and end at 561, the one k-point (¼, ¼, ¼) and 0.01 eV of Gaussian smearing. The meta-GGA r²SCAN and the screened hybrid HSE06 each relaxed all the atoms, at a fixed lattice. The learned potential PET-MAD, which knows no charge, relaxed 12 starts of the bare defect and 42 with the passivant, and proposed their forms. Rough neutral single points, and then the relaxed states' orbitals, suggested which charges could be stable with the Fermi level between about 0.0 and 4.9 eV on HSE06's scale below. No charge past ±4 was tried, nor past ±2 in a cell that differs from the clean one only by an O atom or an added H. r²SCAN relaxed the likeliest forms, and any that were built by rule, with the charge +1, 0 or −1 when bare and +2, +1, 0, −1 or −2 with the passivant. In each charge that the passivated one held, it also relaxed any new form among the lowest two that another learned potential found from those forms and 32 or more distortions. For the passivated defect that search had two rounds, whose starts and forms are counted together, repeats included. The second had more and other distortions, and handed up to twice as many forms to r²SCAN. HSE06 relaxed the lowest of them, and further starts. Each charge's lowest state was then solved again with a free spin and a search for lower electronic states. A charge counts only if it stays at the defect, and its periodic images are removed by this study's own solution of Komsa and Pasquarello's model for layered dielectrics. The single points are only of the charges that HSE06 holds. So small a cell can't show a shallow level. A layer's band edges are calculated apart, in the same functional on a k-mesh, and lined up by the potential at its inner atoms. They are the bulk material's, and lack a thin layer's confinement, though a monolayer's are those of the lone sheet. A crystal's have r²SCAN's shift from spin–orbit coupling, which nothing else has, and a glass's lie in the tails of its bands. No energy has vibrations or temperature.", "known_errors": "Against 10 measured activation energies of H₂'s reaction with dangling bonds and of the H's loss, with zero-point terms, HSE06 was 0.35 eV off on average (16% of their size). That missed our marks, but beat predicting no change between like cases. The others' mean misses were: HISS 0.36 eV (17%), r²SCAN 0.39 eV (18%). At the Si and Ge of a channel, its barriers counted from H₂ in the gas were on average 0.33 eV too low (21%), and its energies to free an H atom 0.48 eV too high (18%). Some of the measured barriers count from H₂ dissolved in the oxide, which could move that first error by 0.1 eV (6%) either way. Those are all in Si, SiGe, SiC or SiO₂, and no other material's, passivant's or step's energy was checked. r²SCAN's anharmonic X–H stretches were on average 2.6% from 12 measured ones, some of them on free surfaces. That failed our check, as it did no better between like cases than predicting no change. Against 10 measured levels of dangling bonds at Si and SiC under SiO₂, HSE06 was 0.58 eV off on average (28% of the gap). That failed our check, as it did no better between like cases than predicting no change. On Si its +1/0 levels were on average 0.31 eV too low (28%), and its 0/−1 levels 0.13 eV too high (12%). On SiC those of a C adatom over a second-layer C, which may not be the measured centre, were 2.01 eV too high (62%). On the hollow site, which was tried afterwards, its +1/0 level was 0.43 eV too low (13%), and its 0/−1 level 0.92 eV too high (28%). Against 46 measured levels of main-group defects in bulk crystals, placed in the middle of such stacks' channels, HSE06 gave a value for 43, and was 0.13 eV off on average (7% of the gap). That missed our marks, but beat predicting no change between like cases. Against 24 measured levels of transition metals placed likewise, HSE06 was 0.18 eV off on average (13% of the gap). That passed our check. Against 9 measured levels in insulators, which are less surely assigned, HSE06 gave a value for 7, and was 0.54 eV off on average (8% of the insulator's calculated gap), mostly too low. That missed our marks, but beat predicting no change between like cases. Against 36 measured valence offsets at insulators, HSE06 was 0.73 eV off on average (36% of their size), mostly too low. That missed our marks, but beat predicting no change between like cases. HSE06's isotropic hyperfine couplings were a median of 22% from 9 measured ones. That missed our marks, but beat predicting no change between like cases. This stack's HSE06 barrier for holes from Al₀.₂₅Ga₀.₇₅N into amorphous Si₃N₄, at its (0001) face, is 0.83 eV (19% of the latter layer's calculated gap) under one laboratory's measurement. This stack's HSE06 barrier for electrons from Al₀.₂₅Ga₀.₇₅N into amorphous Si₃N₄, at its (0001) face, is 0.70 eV (94%) over one laboratory's measurement. At the nitride's K centre (a dangling bond on Si with three N behind it), HSE06 had the neutral's spin on that Si, as measured, at 6 of 6 sites, and the measured negative U at 2 of 6 sites (with no value at 1). The mean of its two levels was 1.22 eV too low (27% of the gap). This is no independent check. A 4×4 k-mesh moved r²SCAN's formation energies of seven defects by up to 0.03 eV (about 1%) in a stack on Si that is 12 Å wide, and a Si vacancy's by 0.18 eV (about 5%) in one of 11 Å. The search for forms had one round unless the method says two, and it can miss a lower one, above all in a glass. After one round, a harder search put some charge over 0.1 eV lower in r²SCAN in 18 of 70 random defects, by 0.55 eV on average (19% of those formation energies) and up to 1.3. After two, a third round did so in 8 of 50 others, by 0.47 eV on average (23% of those formation energies) and up to 1.0. A state with fewer than two unpaired electrons had our DFT code's light search for lower electronic states, and its standard one lowered none of 180 such states. In 139 defects, VASP's r²SCAN levels on the same structures differed by 0.02 eV on average (0.8% of the first layer's HSE06 gap). In 73 cases drawn at random, a wider search from another seed found a passivated form over 0.1 eV lower in r²SCAN for 21, by up to 3.44 eV (74% of its binding energy). In 69 cases, VASP's r²SCAN binding energy on the same structures differed by 0.03 eV on average (0.5%).", "notes": ["The stack was built round an H atom at this site, so a larger passivant may have less room than one that was there as the insulator grew.", "In each charge the search preferred forms in which the passivant stays as a cap on that atom. One with other bonds can be lower.", "In HSE06 the passivant isn't only a cap, as it also bonds to other atoms: in charge +2, N173; in charge +1 and 0, Si230. Such a charge's energies aren't those of one bond.", "In HSE06's charge −1 the passivant has left the defect's own atoms, and bonds to Si230.", "In HSE06's charge −2 the passivant has left the defect's own atoms, and bonds to Si230.", "Where a charge has rebonded, that goes into its binding and reaction energies too.", "In HSE06 the valence band of amorphous Si₃N₄ reaches into the gap of Al₀.₂₅Ga₀.₇₅N, to 0.48 eV, so a level or a Fermi level under that lies in that band.", "With the passivant: In HSE06's charge −1 and −2 every held start rebonded, so that the defect left the site at which it was made, or spread into the glass. A level to a charge that stayed includes that rearrangement, which needn't be undone when the carrier returns."], "conventions": "Edges, levels and orbitals count from each functional's own valence edge of Al₀.₂₅Ga₀.₇₅N, where that layer comes nearest to the bare defect. A built-in field makes that edge vary with depth, which moves any energy that changes the charge. A binding energy is what it takes to remove the passivant, and a reaction energy is negative where passivation gives energy off. An energy at an edge or at mid-gap has the Fermi level there in Al₀.₂₅Ga₀.₇₅N, and each defect in its lowest held charge. Atoms keep their numbers in the clean stack, added ones follow those, and z runs across the layers. Each near atom is at its periodic image nearest the defect, so a bond may cross the cell's edge. An IAO charge is an atom's charge in our DFT code's intrinsic atomic orbitals.", "band_edges_eV": {"HSE06": {"Al₀.₂₅Ga₀.₇₅N": {"valence": 0.0, "conduction": 3.72}, "amorphous Si₃N₄": {"valence": 0.48, "conduction": 4.92}}, "HISS": {"Al₀.₂₅Ga₀.₇₅N": {"valence": 0.0, "conduction": 4.6}, "amorphous Si₃N₄": {"valence": 0.43, "conduction": 5.71}}, "TASK": {"Al₀.₂₅Ga₀.₇₅N": {"valence": 0.0, "conduction": 3.68}, "amorphous Si₃N₄": {"valence": 0.56, "conduction": 5.07}}, "r²SCAN": {"Al₀.₂₅Ga₀.₇₅N": {"valence": 0.0, "conduction": 2.9}, "amorphous Si₃N₄": {"valence": 0.56, "conduction": 4.12}}, "G₀W₀ from HSE06, in the bulk crystal, on HSE06's scale, with no like correction to the defect's levels": {"known_error": "G₀W₀'s edges aren't shown to be better than the hybrids'. It has no vertex terms or vibrations, its gap of Si is 1.41 eV, or 26% over the 1.12 measured at room temperature, and a start from r²SCAN made seven crystals' gaps 6 to 15% narrower.", "Al₀.₂₅Ga₀.₇₅N": {"valence": -0.83, "conduction": 3.66}}}, "binding_energy_eV": {"against a free Cl atom": {"with both in charge 0": {"HSE06": 0.36, "HISS": 0.26, "r²SCAN": 0.33}, "with both in charge −1": {"HSE06": -0.37, "HISS": -0.44, "r²SCAN": -0.11}, "at the valence edge": {"HSE06": 2.52, "HISS": 3.1, "r²SCAN": 1.11}, "at mid-gap": {"HSE06": 0.08, "HISS": -0.03}}}, "reaction_energy_at_mid-gap_eV": {"exchanging atoms with Cl₂ molecules": {"HSE06": 1.22, "HISS": 1.23, "r²SCAN": 1.15}, "from HCl, giving off 1/2 H₂": {"HSE06": 2.2, "HISS": 2.25, "r²SCAN": 2.12}}, "effect on the gap of Al₀.₂₅Ga₀.₇₅N": {"bare, it has a deep level in the gap; with the passivant, it has a deep level in the gap, with a charge that has rebonded": ["HSE06", "HISS", "TASK", "r²SCAN"]}, "lowest_held_charges_as_the_Fermi_level_rises_through_that_gap": {"bare": {"HSE06": ["0", "−1"], "HISS": ["0", "−1"], "TASK": ["0", "−1"], "r²SCAN": ["0", "−1"]}, "passivated": {"HSE06": ["+2", "+1", "0", "−2"], "HISS": ["+2", "+1", "0", "−2"], "TASK": ["+2", "+1", "0", "−2"], "r²SCAN": ["+1", "0", "−2"]}}, "charge_transition_levels_eV": {"bare": {"0/−1": {"HISS": 2.01, "TASK": 1.12, "r²SCAN": 1.13}}, "passivated": {"+2/+1": {"HSE06": 0.91, "HISS": 1.14, "TASK": 0.39}, "+1/0": {"HSE06": 1.26, "HISS": 1.7, "TASK": 0.8, "r²SCAN": 0.78}, "0/−1, which are never the lowest together in HSE06": {"HSE06": 2.32, "HISS": 2.72, "TASK": 1.66, "r²SCAN": 1.57}, "0/−2": {"HSE06": 2.02, "HISS": 2.42, "TASK": 1.4, "r²SCAN": 1.39}, "−1/−2, which are never the lowest together in HSE06": {"HSE06": 1.73, "HISS": 2.12, "TASK": 1.14, "r²SCAN": 1.2}}}, "agreement_of_the_functionals": {"spread_of_the_binding_energy_at_mid-gap": "0.17 eV, where HSE06's binding energy is 0.08 eV", "all_give_the_reaction_with_the_elements_one_sign": true}, "bare_at_mid-gap_in_HSE06": [{"charge": "−1", "net_spin_moment_mu_B": 0, "atoms": [{"atom": "N13", "bonds_angstrom": {"Ga26": 1.843, "Ga27": 1.845, "Ga29": 1.855}, "bond_angles_degrees": [112.0, 114.2, 116.3], "iao_charge": -0.93, "iao_charge_in_the_clean_stack": -0.83}], "largest_move_of_a_host_atom_angstrom": {"within 5 Å": 0.16, "beyond": 0.1}, "localised_orbitals": [{"eV": 1.18, "spin": "both", "filling": 1.0, "share_on_the_near_atoms": 0.87, "largest_shares": {"N13": 0.51, "N173": 0.13}}], "included_correction_for_periodic_images_eV": 0.11}], "passivated_in_HSE06": [{"charge": "+2", "net_spin_moment_mu_B": 0, "atoms": [{"atom": "Cl293", "bonds_angstrom": {"N173": 1.651, "N13": 1.698}, "bond_angles_degrees": [115.1], "iao_charge": 0.89}, {"atom": "N13", "bonds_angstrom": {"Cl293": 1.698, "Ga27": 2.008, "Ga29": 2.053, "Ga26": 2.068}, "bond_angles_degrees": [90.8, 108.6, 109.1, 110.1, 116.0, 121.0], "iao_charge": -0.74, "iao_charge_in_the_clean_stack": -0.83}], "new_bonds_angstrom": {"N13–Cl293": 1.7, "N173–Cl293": 1.65}, "largest_move_of_a_host_atom_angstrom": {"within 5 Å": 0.26, "beyond": 0.08}, "localised_orbitals": [{"eV": 3.14, "spin": "both", "filling": 0.0, "share_on_the_near_atoms": 0.86, "largest_shares": {"Cl293": 0.29, "N13": 0.19, "N173": 0.18}}, {"eV": 3.79, "spin": "both", "filling": 0.0, "share_on_the_near_atoms": 0.7, "largest_shares": {"Cl293": 0.28, "N13": 0.09, "Ga29": 0.06}}], "included_correction_for_periodic_images_eV": 0.45}, {"charge": "+1", "net_spin_moment_mu_B": 1, "atoms": [{"atom": "Cl293", "bonds_angstrom": {"N13": 1.728, "Si230": 2.444}, "bond_angles_degrees": [114.7], "iao_charge": 0.34}, {"atom": "N13", "bonds_angstrom": {"Cl293": 1.728, "Ga27": 1.991, "Ga26": 1.999, "Ga29": 2.022}, "bond_angles_degrees": [91.6, 101.0, 112.0, 112.3, 114.5, 123.5], "iao_charge": -0.68, "iao_charge_in_the_clean_stack": -0.83}, {"atom": "N173", "bonds_angstrom": {"Si204": 1.798, "Si230": 1.807}, "bond_angles_degrees": [133.9], "iao_charge": -0.84, "iao_charge_in_the_clean_stack": -1.19}], "new_bonds_angstrom": {"N13–Cl293": 1.73, "Si230–Cl293": 2.44}, "largest_move_of_a_host_atom_angstrom": {"within 5 Å": 0.39, "beyond": 0.19}, "hirshfeld_spins": {"N173": 0.68, "Cl293": 0.13}, "hyperfine_couplings_MHz": [{"atom": "Cl293", "isotope": "Cl-35", "isotropic": 58.3, "principal_values": [29.7, 30.3, 114.8]}, {"atom": "N173", "isotope": "N-14", "isotropic": 30.7, "principal_values": [-6.7, -6.0, 104.6]}, {"atom": "Si204", "isotope": "Si-29", "isotropic": 26.2, "principal_values": [23.6, 26.9, 28.0]}, {"atom": "Si230", "isotope": "Si-29", "isotropic": 22.1, "principal_values": [21.6, 22.0, 22.8]}], "localised_orbitals": [{"eV": 2.08, "spin": "down", "filling": 0.0, "share_on_the_near_atoms": 0.8, "largest_shares": {"N173": 0.6, "Cl293": 0.12}}, {"eV": 3.83, "spin": "up", "filling": 0.0, "share_on_the_near_atoms": 0.77, "largest_shares": {"Cl293": 0.3, "N13": 0.24}}, {"eV": 3.87, "spin": "down", "filling": 0.0, "share_on_the_near_atoms": 0.75, "largest_shares": {"Cl293": 0.29, "N13": 0.23}}], "included_correction_for_periodic_images_eV": 0.11}, {"charge": "0", "net_spin_moment_mu_B": 0, "atoms": [{"atom": "Cl293", "bonds_angstrom": {"N13": 1.736, "Si230": 2.505}, "bond_angles_degrees": [110.7], "iao_charge": 0.29}, {"atom": "N13", "bonds_angstrom": {"Cl293": 1.736, "Ga27": 1.973, "Ga26": 1.988, "Ga29": 2.004}, "bond_angles_degrees": [93.0, 95.9, 112.8, 113.1, 114.5, 125.2], "iao_charge": -0.69, "iao_charge_in_the_clean_stack": -0.83}], "new_bonds_angstrom": {"N13–Cl293": 1.74, "Si230–Cl293": 2.5}, "largest_move_of_a_host_atom_angstrom": {"within 5 Å": 0.51, "beyond": 0.29}, "localised_orbitals": [{"eV": 4.3, "spin": "both", "filling": 0.0, "share_on_the_near_atoms": 0.45, "largest_shares": {"Cl293": 0.15, "N13": 0.12, "Ga29": 0.04, "N44": 0.03}}, {"eV": 4.67, "spin": "both", "filling": 0.0, "share_on_the_near_atoms": 0.41, "largest_shares": {"Cl293": 0.17, "N13": 0.13}}], "included_correction_for_periodic_images_eV": 0.0, "near_atoms_angstrom": {"N13": [0.39, 0.05, 0.78], "Cl293": [-0.39, -0.05, -0.78], "Ga27": [-0.92, 1.37, 1.45], "Ga26": [-0.03, -1.81, 1.34], "Ga29": [2.3, 0.55, 1.08], "H163": [-2.61, 0.81, -0.2], "N11": [-2.64, 0.75, 0.81], "N246": [2.08, -1.04, -1.75], "Si230": [1.26, 0.39, -2.61], "N8": [-1.77, -2.29, 0.61], "N173": [1.01, 1.96, -1.97], "H161": [-0.61, 2.96, -0.18], "H168": [-2.32, -1.09, -1.63], "Si167": [-1.79, -2.39, -1.16], "N10": [1.33, -2.88, 0.5], "N248": [-0.18, -2.79, -1.92], "N252": [0.03, -0.16, -3.79], "N44": [2.23, 0.52, 3.06], "Ga58": [0.48, 0.03, 3.81]}}, {"charge": "−1", "net_spin_moment_mu_B": 1, "atoms": [{"atom": "Cl293", "bonds_angstrom": {"Si230": 2.284}, "iao_charge": -0.19}, {"atom": "N13", "bonds_angstrom": {"Ga29": 1.896, "Ga26": 1.901, "Ga27": 1.904}, "bond_angles_degrees": [114.0, 120.3, 121.2], "iao_charge": -0.68, "iao_charge_in_the_clean_stack": -0.83}], "new_bonds_angstrom": {"Si230–Cl293": 2.28}, "largest_move_of_a_host_atom_angstrom": {"within 5 Å": 0.65, "beyond": 0.33}, "hirshfeld_spins": {"N13": 0.6, "Cl293": 0.23}, "hyperfine_couplings_MHz": [{"atom": "Cl293", "isotope": "Cl-35", "isotropic": 64.5, "principal_values": [17.3, 17.8, 158.5]}, {"atom": "N13", "isotope": "N-14", "isotropic": 51.2, "principal_values": [16.8, 16.9, 120.0]}, {"atom": "Ga29", "isotope": "Ga-69", "isotropic": -97.1, "principal_values": [-100.8, -98.8, -91.8]}, {"atom": "Ga26", "isotope": "Ga-69", "isotropic": -84.2, "principal_values": [-88.2, -83.6, -80.6]}], "localised_orbitals": [{"eV": 3.39, "spin": "down", "filling": 0.0, "share_on_the_near_atoms": 0.93, "largest_shares": {"N13": 0.53, "Cl293": 0.21}}], "included_correction_for_periodic_images_eV": 0.09}, {"charge": "−2", "net_spin_moment_mu_B": 0, "atoms": [{"atom": "Cl293", "bonds_angstrom": {"Si230": 2.173}, "iao_charge": -0.3}, {"atom": "N13", "bonds_angstrom": {"Ga26": 1.85, "Ga29": 1.855, "Ga27": 1.859, "Ga58": 2.239}, "bond_angles_degrees": [88.7, 90.1, 94.3, 115.6, 121.1, 123.2], "iao_charge": -0.93, "iao_charge_in_the_clean_stack": -0.83}, {"atom": "Si207", "bonds_angstrom": {"N260": 1.69, "N173": 1.761, "N171": 1.771, "N282": 1.834}, "bond_angles_degrees": [90.0, 100.8, 102.8, 112.6, 116.6, 130.3], "iao_charge": 1.45, "iao_charge_in_the_clean_stack": 1.48}, {"atom": "N255", "bonds_angstrom": {"Si197": 1.596, "Si225": 1.649}, "bond_angles_degrees": [123.4], "iao_charge": -1.18, "iao_charge_in_the_clean_stack": -1.11}], "new_bonds_angstrom": {"N13–Ga58": 2.24, "N173–Si207": 1.76, "Si230–Cl293": 2.17}, "broken_bonds_angstrom": {"Si207–N255": 2.84}, "largest_move_of_a_host_atom_angstrom": {"within 5 Å": 0.99, "beyond": 0.59}, "localised_orbitals": [{"eV": 1.26, "spin": "both", "filling": 1.0, "share_on_the_near_atoms": 0.84, "largest_shares": {"N13": 0.46, "Cl293": 0.12, "N44": 0.09}}], "included_correction_for_periodic_images_eV": 0.28}], "charges_tried_and_not_held_with_the_passivant": {"r²SCAN": {"+2": "a hole lay in the stack's own filled states, wholly or in part"}}, "run_times": ["r²SCAN relaxation in our DFT code, 13 runs (291 to 292 atoms): 58 to 469 s each on 16 vCPUs (AMD EPYC).", "search of the defect's forms with the learned potential PET-MAD, 3 runs (291 to 292 atoms): 196 to 447 s each on 16 vCPUs (AMD EPYC, Intel Xeon).", "r²SCAN single point with a search for lower states in our DFT code, 7 runs (291 to 292 atoms): 117 to 281 s each on 16 vCPUs (AMD EPYC).", "r²SCAN rough single points on the proposed forms in our DFT code, 3 runs (291 to 292 atoms): 73 to 94 s each on 16 vCPUs (AMD EPYC).", "HSE06 relaxation in our DFT code (292 atoms): 342 s on 16 vCPUs (AMD EPYC).", "HSE06 single point with a search for lower states in our DFT code, 4 runs (291 to 292 atoms): 35 to 147 s each on one H200.", "HSE06 relaxation in our DFT code, 3 runs (291 atoms): 16 to 37 s each on one H200.", "HISS single point with a search for lower states in our DFT code, 3 runs (291 to 292 atoms): 56 to 61 s each on one H200.", "TASK single point with a search for lower states in our DFT code, 3 runs (291 to 292 atoms): 129 to 271 s each on 16 vCPUs (AMD EPYC).", "relaxations with a learned potential, and not DFT, 8 runs (292 atoms): 8 to 15 s each on one shared H100.", "HSE06 relaxation in our DFT code, 5 runs (292 atoms): 17 to 33 s each on one H100.", "HSE06 single point with a search for lower states in our DFT code, 5 runs (292 atoms): 37 to 45 s each on one H100.", "HISS single point with a search for lower states in our DFT code, 5 runs (292 atoms): 52 to 77 s each on one H100.", "TASK single point with a search for lower states in our DFT code, 5 runs (292 atoms): 13 to 23 s each on one H100.", "r²SCAN relaxation in our DFT code (292 atoms): 13 s on one H100."]}